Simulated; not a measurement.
{"formula": "Y2Ni3Ge", "space_group": "P6_3/mmc", "property": "optical response and colour of a metal", "method": {"name": "r²SCAN", "program": "dft", "known_error": "In our tests on 21 metals, its reflectance near 633 nm missed the measured one by 4 percentage points in the median, but by 19 to 28 in copper, TiN and AuAl₂, and in an earlier test by 38 in VN."}, "notes": ["The spectrum is that of independent particles, without local fields or spin–orbit coupling. The free electrons' damping isn't calculated, but taken as 0.1 eV. The transitions between bands are smeared by 0.1 eV, and their lifetimes, which would smooth peaks and dips, are left out.", "A reflectance is a flat surface's at normal incidence, and the colour is that of its mirror reflection in daylight. They and ε are means over polarisations. The film is free-standing and has that mean ε, and the sunlight is AM1.5G. The sphere is far smaller than the wavelength, and a value for a range is a mean over photon energy.", "The lowest plasmon is taken as the first energy at which ε₁ rises through zero with an ε₂ under 2, or under 5 if that zero is sharp. The strongest peak of energy loss can lie far higher. Over 8 eV ε₁ often grazes zero, so the plasmon can be many eV wide, and another zero could have counted. Its energy hasn't been tested against measurement."], "values": {"unscreened_plasma_energy_of_free_electrons_eV": 2.94, "least_unscreened_plasma_energy_over_polarisations_eV": 2.4, "polarisation_of_plasmon_and_onset": "along c", "lowest_plasmon_eV": 15.51, "interband_onset_eV": null, "reflectance_percent": {"450 nm": 53, "550 nm": 53, "633 nm": 55, "650 nm": 55}, "permittivity_at_633_nm": {"ε1": 0.97, "ε2": 23}, "interband_ε2": {"0.5 eV": 52, "0.75 eV": 42, "1 eV": 33, "1.25 eV": 33, "1.5 eV": 28, "2 eV": 23, "3 eV": 15, "5 eV": 7.0}, "colour_CIELAB": {"L*": 79, "a*": 1, "b*": 0, "C*": 1}, "sunlight_absorbed_by_an_opaque_piece_percent": 42, "daylight_through_a_10_nm_film_percent": 22, "width_of_hyperbolic_range_eV": 0.0, "absorption_of_a_small_sphere_in_water_um2_per_um3": {"400 to 700 nm": 15, "700 to 1350 nm": 4.7}, "mean_interband_ε2_from_800_to_2500_nm": 37}, "structure": {"cell": {"a": 5.209, "c": 8.1}, "sites": [["Y", "4f", "1/3", "2/3", 0.0594], ["Ni", "6h", 0.8326, 0.6652, 0.25], ["Ge", "2a", 0, 0, 0]], "relaxed_in": "r²SCAN", "starting_structure": "a calculated one from the Alexandria database"}, "ground_state": {"method": "r²SCAN", "program": "dft", "energy_above_hull_meV_per_atom": 61, "magnetic_order": "none"}, "notes_on_the_results": {"notes": ["The free electrons' plasma energy is 2.94 eV (2.4 across c and 3.8 along c). The plasmon is given for light polarised along c, where the crystal conducts best. That polarisation's ε₁ first rises through zero at 1.76 eV, but with an ε₂ of 18 that is too damped to count as a plasmon. The lowest zero that is sharp, or has little loss, is the plasmon at 15.51 eV.", "For light polarised along c, the ε₂ of the transitions between bands is already over 1 at 0.3 eV, the lowest energy that is looked at, so no onset is given. A clear window, in which it stays under 1 just above the plasmon, is looked for only where the plasmon lies under 5 eV.", "At 633 nm, depending on the polarisation, it reflects 55% across c and 57% along c, a contrast of 3 points by the unrounded values.", "The absorption of a small sphere of it in water has no strong, clear peak between 0.5 and 5 eV, but rises to 68 μm² per μm³ by 5 eV. The sphere's plasmon needs ε₁ near −3.5 and a small ε₂.", "From 0.44 eV to 1.76 eV, ε₁ is negative for one polarisation and positive for another, and that is the widest of several such stretches. But to count as hyperbolic it has to be larger in size than ε₂ in both, and no such range is 0.05 eV wide. Within that stretch it comes nearest at 0.96 eV, where ε is 12 + 33i across c and −15 + 42i along c."]}, "run_times": {"this_property": ["r²SCAN single point with independent-particle optics (12 atoms, 486 k-points, 202 bands, k·p interpolation between the k-points): 96 s on 4 vCPUs (AMD EPYC)."]}}